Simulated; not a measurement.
{"formula": "Ta2O5", "space_group": "C2/c", "property": "point defect", "of": {"defect": "C on O's site", "site": ["O", "8f", 0.1103, 0.4452, 0.975]}, "method": {"name": "r²SCAN supercell at one k-point, searched from several starting structures in PBEsol, corrected for its size, and set against HSE06's band edges, with the energies of the states that are stable or nearly so from a larger supercell of 168 atoms", "program": "VASP 6.6.1, with our DFT code for the band edges and the permittivity, and pydefect 0.10.1 for the correction", "known_error": "Twenty-four acceptors' levels were 0.26 eV from measured ones on average, and mostly too deep; formation energies were 0.5 eV off for Schottky and Frenkel pairs, nearly all in halides, and a like calculation of neutral oxygen vacancies was 0.8 eV off; those tests had no larger supercell, with which 21 acceptors' error fell from 0.22 to 0.16 eV."}, "notes": ["The remaining notes are on the crystal's structure and ground state.", "In a wide-gap oxide of Ti, V, Nb, Ta, Mo or W, the gap in r²SCAN is typically 0 to 15% below the measured edge of absorption, by our tests."], "caution": "Some of these results are doubtful; see the notes after them.", "structure": {"cell": {"a": 12.82, "b": 4.867, "c": 5.534, "beta": 103.83}, "sites": [["Ta", "8f", 0.1403, 0.2463, 0.2653], ["O", "4e", 0, 0.1032, 0.25], ["O", "8f", 0.1103, 0.4452, 0.975], ["O", "8f", 0.2049, 0.0707, 0.6276]], "relaxed_in": "r²SCAN", "starting_structure": "a calculated one from the Open Quantum Materials Database"}, "values": {"host_band_gap_eV": 4.69, "stable_charges": null, "transition_levels": [{"charges": "+4/+2", "above_valence_band_eV": 2.95, "below_conduction_band_eV": 1.74}, {"charges": "+2/+1", "above_valence_band_eV": 3.23, "below_conduction_band_eV": 1.46}, {"charges": "+1/0", "above_valence_band_eV": null, "below_conduction_band_eV": null}, {"charges": "0/-2", "above_valence_band_eV": null, "below_conduction_band_eV": null}], "formation_energy_with_fermi_level_at_valence_band_top_eV": {"+4": -7.78, "+3": -4.56, "+2": -1.88, "+1": 1.35, "0": null, "-1": 7.94, "-2": 11.09}, "formation_energy_with_fermi_level_in_mid_gap_eV": null, "growth_for_these_energies": {"favours_the_defect": "most", "chemical_potentials_from_elements_at_0_K_eV": {"C": 0.0, "O": -3.78}, "in_equilibrium_with": ["elemental C", "solid TaC from the Materials Project"]}, "unpaired_electrons": {"+4": 0, "+2": 0, "+1": 1, "0": 0, "-2": 0}, "capture_of_a_carrier": {"charge_before": 2, "captures": "hole", "zero_phonon_line_eV": 2.68, "relaxation_energy_eV": 0.99, "mean_phonon_energy_meV": 101, "huang_rhys_factor": null, "classical_barrier_to_nonradiative_capture_eV": 0.72, "emission_peak_if_radiative_eV": 1.69, "emission_width_at_300_K_eV": 0.76}}, "ground_state": {"method": "r²SCAN", "program": "our DFT code", "energy_above_hull_meV_per_atom": 0, "magnetic_order": "none"}, "notes_on_the_results": {"notes": ["Charges from +4 to −2 were calculated, in a supercell of 70 atoms whose images lie 9.7 Å apart. There, at one mean-value k-point, away from Γ, VASP relaxed 147 defect structures with PBEsol, and then, with r²SCAN, the best at each charge that the defect held. A relaxation stops, often at its first step in the second functional, once it is predicted to gain under 4 meV more in the first or 8 meV in the second, and that gain is counted. One that runs out of steps may have up to 50 meV left. The size correction (after Kumagai and Oba) uses a static permittivity of 20 to 47 by axis. Each of three sites of O had its own search through the charges. The numbers here are for the site O2, on which the defect costs least in r²SCAN, to within 0.05 eV, at a charge of +4.", "Aligned by the mean electrostatic potential, HSE06's valence-band top lies 0.72 eV below r²SCAN's, and its conduction-band bottom 0.33 eV above r²SCAN's, whose gap is 3.64 eV with the supercell's settings. These values leave out spin–orbit coupling, which narrows the ground state's gap by 0.04 eV. Unless it is said below, a deep level stays put while those edges move, so its depth changes by that edge's shift.", "With r²SCAN, VASP also relaxed the states that are stable or nearly so in a larger supercell, of 168 atoms whose images lie 12.8 Å apart, and corrected them likewise. That changed their energies by +0.47 eV at +4, +0.27 eV at +3, +0.14 eV at +2, +0.04 eV at +1, −0.04 eV at 0, 0.00 eV at −1 and +0.06 eV at −2. The results include those changes, while the structures, the relaxation that follows a capture and any other state's energy are the first cell's. Counting from the valence-band top, the first cell alone gave (+4/+2) at 3.11 eV; (+2/−2) at 3.26 eV. Not all of that is settled. A still larger cell might move (+4/+2) and the formation energy by up to as much again, either way.", "The level (+4/+2) takes more than one electron at once (negative U), and there the charge +3 lies 0.27 eV higher.", "At a charge of −2, it has 2 Ta at 1.88 Å, where O had 2 Ta at 1.84 to 1.99 Å, and lies 0.4 Å off the site. At a charge of +1, with one unpaired electron and 64% of the atoms' spin on one C and one Ta, it has 1 O at 1.32 Å, where O had 2 Ta at 1.84 to 1.99 Å, and lies 0.9 Å off the site, and one O atom has moved 0.8 Å towards the defect's site. At a charge of +2, it has 1 O at 1.27 Å, where O had 2 Ta at 1.84 to 1.99 Å, and lies 0.9 Å off the site, and one O atom has moved 0.9 Å towards the defect's site. At a charge of +4, it has 2 O at 1.27 to 1.32 Å, where O had 2 Ta at 1.84 to 1.99 Å, and lies 1.7 Å off the site.", "At a charge of 0 it or the atoms near it can rearrange, but the best such structure that was found misses being stable by 0.11 eV where it comes nearest: it has 1 O at 1.47 Å and 2 Ta at 2.00 to 2.05 Å, where O had 2 Ta at 1.84 to 1.99 Å, and lies 0.8 Å off the site.", "At a charge of +2 the defect can capture a hole from the valence-band top, which frees 2.68 eV. The atoms then move, by 10.2 amu^½ Å in mass-weighted distance, and give 0.99 eV to phonons, so the emission peaks at 1.69 eV. Of that relaxation, 0.42 eV is the correction for the cell's size, mostly for the ions' polarisation beyond it. The motion and its forces are only those within the cell. By the forces that set off that motion, the phonons' mean energy is 101 meV, and so the Huang–Rhys factor is 9.8. That makes the band 0.74 eV wide at half its height in the cold, and 0.76 eV at 300 K. The two states' parabolas cross 0.72 eV up, which is the classical barrier to capture without light. Any error in HSE06's gap passes into these energies. This capture is at the level (+3/+2), 2.68 eV above the valence-band top and 2.01 eV below the conduction-band bottom. That isn't among the levels above, since the state at a charge of +3 misses being stable by 0.27 eV where it comes nearest. In that state, with one unpaired electron and 47% of the atoms' spin on one C, it has 2 O at 1.33 to 1.38 Å, where O had 2 Ta at 1.84 to 1.99 Å, and lies 1.6 Å off the site. Stiff modes rule the phonons' mean energy, and far softer ones the atoms' motion, so that Huang–Rhys factor can't be trusted. The hole is taken from its band's edge, though by this method it first traps itself in this crystal, by 0.51 eV, which would lower the zero-phonon line by as much. In our tests in GaN, this method's emission peaks were 0.15 to 0.9 eV too low.", "The levels on the other sites are only for information, and are from r²SCAN's energies in the first supercell, counted from HSE06's valence-band top. On O3 it costs 0.53 eV more in mid-gap, and has (+4/0) at 2.98 eV; (0/−2) at 3.07 eV. On O1 it costs 0.23 eV more in mid-gap, and has (+4/−2) at 3.11 eV.", "The closed shell at a charge of 0 came out unstable beside a stable open one, from whose structure it wasn't started. So a lower form or spin of it may have been missed, and its energy and levels aren't settled. That charge may be the lowest in mid-gap, so the energy there isn't settled.", "These numbers aren't settled, and are only for information. The charges that came out stable are +4, +2, +1 and −2. With the Fermi level at the valence-band top, the formation energy came out at 4.70 eV at a charge of 0. Counted from the valence-band top, the runs put the level (+1/−2) at 3.25 eV. In mid-gap the formation energy came out at 1.60 eV.", "O₂ is taken as no richer than at 1000 K and 1 bar, and all else is at 0 K. With the Fermi level less than 1.95 eV above the valence-band top its energy is below zero, so it would form until it had pushed the Fermi level back.", "No charge more positive than +4 was calculated, though it may reach one, so a level may be missing, and the formation energy too high. Only the nearest neighbours are listed, so longer bonds may be left out. An element's sites are numbered in the order in which the structure lists them. In such a compound of Ta, HSE06's gap may be too wide as well as too narrow, and the levels' depths err with it. The edges' error also passes into the formation energies of charged states, and of those with a shallow or localised carrier."]}, "run_times": {"this_property": ["Our DFT code, r²SCAN single point (14 atoms, 60 k-points): 4 s on 4 vCPUs (AMD EPYC).", "Our DFT code, HSE06 single point with band energies (14 atoms, 36 k-points, bands at 7 k-points): 61 s on 16 vCPUs (AMD EPYC).", "Our DFT code, r²SCAN single point with band energies (14 atoms, 120 k-points, bands at 4 k-points): 8 s on 4 vCPUs (AMD EPYC).", "Our DFT code, r²SCAN DFPT Γ-point phonons, permittivity and Born charges with their ground state (14 atoms, 60 k-points, 60-point k-mesh for the density and further k-points of its own for the field's response): 23 s on 16 vCPUs (AMD EPYC).", "pydefect, finite-size charge corrections, 136 runs: 1 to 3 s each on 4 vCPUs, summing to 4.7 min.", "Its runs, timed or not, include those on the perfect crystal, and any on an element, but not those behind its hull of competing phases."]}}